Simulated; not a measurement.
{"formula": "Pb5As3O9Cl", "space_group": "P6_3/m", "property": "orbital make-up of the electronic states", "method": {"name": "r²SCAN, with Löwdin's projections of the states", "program": "our DFT code", "known_error": "In our tests on 61 crystals, our DFT code and VASP agreed within 0.05 eV on a centre and 1 point on a share nine times in ten, but another choice of orbitals often changes a share by 10 to 60% of itself, and typically moves a centre by 0.1 eV, or by 0.3 for an early metal's d and 0.7 for a metal's p."}, "notes": ["Our DFT code projects the states on free atoms' orbitals, made orthogonal by Löwdin's method, and our own script averages over energy, so counts and shares are approximate.", "A shell's centre is the mean energy of the middle 80% of its filled states, over all its element's atoms, and its marks are the means around their 10% and 90% points. Its count includes its share of the bonds, so a formally empty shell has one too.", "What a shell has below the lowest energy that is counted, as in the 2s bands of N, O and F, is left out, so its count can be short.", "Energies are from the valence-band top, and states are counted down to −12 eV, or −17 for Pb 6s and As 4s. A shell may have gaps between its marks, so its centre is a mean and needn't be a level. Weight in a distant band can pull a mark far out, and the centre too.", "The shares of the highest filled and the lowest empty state are means over any states that are degenerate with them. Those within 0.3 eV can differ, since a flatter band nearby can outweigh that state.", "The rest of the states lies in shells that aren't named, such as most elements' outer s, or in no orbital, as between the atoms.", "These states are calculated without spin–orbit coupling, which would split Pb 6p.", "The remaining notes are on the crystal's structure and ground state.", "The gap in r²SCAN is typically 20 to 30% too narrow, by our tests.", "With spin–orbit coupling a gap in r²SCAN is usually too narrow, so it needn't be nearer the real one than the gap without."], "caution": "The crystal's structure or ground state is in some doubt; see the notes after the results.", "values": {"filled_shells": {"Pb 6s": {"electrons_per_atom": 1.9, "centre_eV": -5.73, "lower_mark_eV": -7.8, "upper_mark_eV": -0.8}, "Pb 6p": {"electrons_per_atom": 1.0, "centre_eV": -2.94, "lower_mark_eV": -5.4, "upper_mark_eV": -0.8}, "As 4s": {"electrons_per_atom": 1.2, "centre_eV": -7.28, "lower_mark_eV": -9.4, "upper_mark_eV": -0.5}, "As 4p": {"electrons_per_atom": 1.8, "centre_eV": -3.54, "lower_mark_eV": -5.6, "upper_mark_eV": -0.5}, "O 2p": {"electrons_per_atom": 4.9, "centre_eV": -2.76, "lower_mark_eV": -6.4, "upper_mark_eV": -0.7}, "Cl 3p": {"electrons_per_atom": 5.5, "centre_eV": -2.04, "lower_mark_eV": -3.9, "upper_mark_eV": -0.8}}, "shares_within_0.3_eV_of_the_valence_band_top_percent": {"O 2p": 55, "Pb 6s": 13, "As 4p": 10, "As 4s": 7, "Cl 3p": 7, "Pb 6p": 6, "the rest": 2}, "shares_within_0.3_eV_of_the_conduction_band_bottom_percent": {"Pb 6p": 56, "O 2p": 13, "As 4p": 12, "Pb 6s": 2, "As 4s": 2, "the rest": 15}, "shares_of_the_highest_filled_state_percent": {"O 2p": 56, "Pb 6s": 17, "Cl 3p": 10, "As 4p": 6, "As 4s": 5, "Pb 6p": 4, "the rest": 2}, "shares_of_the_lowest_empty_state_percent": {"Pb 6p": 58, "O 2p": 12, "As 4p": 11, "Pb 6s": 2, "As 4s": 1, "the rest": 16}}, "structure": {"cell": {"a": 10.394, "c": 7.064}, "sites": [["Pb", "4f", "1/3", "2/3", 0.0105], ["Pb", "6h", 0.0387, 0.2666, 0.25], ["As", "6h", 0.0156, 0.6007, 0.25], ["O", "6h", 0.1493, 0.5365, 0.25], ["O", "12i", 0.0954, 0.7243, 0.0603], ["Cl", "2b", 0, 0, 0]], "relaxed_in": "r²SCAN", "starting_structure": "a measured one from the Crystallography Open Database"}, "ground_state": {"method": "r²SCAN", "program": "our DFT code", "energy_above_hull_meV_per_atom": 0, "magnetic_order": "none"}, "notes_on_the_results": {"notes": ["The remaining notes are on the crystal's structure and ground state.", "The ground state's band edges weren't searched for again with spin–orbit coupling, so its gap with that may be too wide."]}, "run_times": {"this_property": ["Our DFT code, r²SCAN single point with density of states (36 atoms, 36 k-points, 288-point k-mesh for the density of states): 78 s on 16 vCPUs (AMD EPYC)."]}}